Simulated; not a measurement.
{"formula": "BaZn2(AsO4)2", "space_group": "P2_1/c", "property": "point defect", "of": {"defect": "As vacancy", "site_is_one_of": [["As", "4e", 0.0598, 0.0861, 0.7431], ["As", "4e", 0.4476, 0.7007, 0.067]]}, "method": {"name": "HSE06 supercell at one k-point, with the atoms held where r²SCAN left them after a search in PBEsol, and corrected for its size", "program": "VASP 6.6.1, with our DFT code for the band gap and the permittivities, and pydefect 0.10.1 for the correction", "known_error": "This sort of defect wasn't checked systematically, but donors' levels deeper than 0.1 eV were 0.3 eV from measured ones on average, and anion vacancies' 0.5 eV; it binds localised holes less deeply than our study in r²SCAN, by up to 2 eV in the widest gaps."}, "notes": ["Charges from +3 to −5 were calculated, in a supercell of 104 atoms whose images lie 12.7 Å apart. There, at one mean-value k-point, away from Γ, VASP relaxed 71 defect structures with PBEsol, and then, with r²SCAN, the best at each charge that the defect held. A relaxation stops, often at its first step in the second functional, once it is predicted to gain under 4 meV more in the first or 8 meV in the second, and that gain is counted. One that runs out of steps may have up to 50 meV left. The size correction (after Kumagai and Oba) uses a static permittivity of 7.2 to 7.5 by axis.", "Only the nearest neighbours are listed, so longer bonds may be left out.", "The remaining notes are on the crystal's structure and ground state.", "The gap in r²SCAN is typically 20 to 30% too narrow, by our tests."], "caution": "Some of these results are doubtful; see the notes after them.", "structure": {"cell": {"a": 8.831, "b": 10.027, "c": 9.405, "beta": 91.41}, "sites": [["Ba", "4e", 0.2491, 0.0855, 0.1097], ["Zn", "4e", 0.0804, 0.6857, 0.0568], ["Zn", "4e", 0.4291, 0.0758, 0.7194], ["As", "4e", 0.0598, 0.0861, 0.7431], ["As", "4e", 0.4476, 0.7007, 0.067], ["O", "4e", 0.0093, 0.0638, 0.3076], ["O", "4e", 0.06, 0.1958, 0.6081], ["O", "4e", 0.0547, 0.6308, 0.6226], ["O", "4e", 0.2364, 0.08, 0.8174], ["O", "4e", 0.282, 0.6424, 0.0018], ["O", "4e", 0.4195, 0.1942, 0.5594], ["O", "4e", 0.4383, 0.6381, 0.6206], ["O", "4e", 0.4903, 0.1032, 0.2959]], "relaxed_in": "r²SCAN", "starting_structure": "a measured one from the Crystallography Open Database"}, "values": {"host_band_gap_eV": 5.2, "transition_levels": [{"charges": "+2/+1", "above_valence_band_eV": 1.84, "below_conduction_band_eV": 3.35}, {"charges": "+1/0", "above_valence_band_eV": 2.46, "below_conduction_band_eV": 2.73}, {"charges": "0/-1", "above_valence_band_eV": 2.86, "below_conduction_band_eV": 2.33}, {"charges": "-1/-3", "above_valence_band_eV": 3.81, "below_conduction_band_eV": 1.38}]}, "ground_state": {"method": "r²SCAN", "program": "our DFT code", "energy_above_hull_meV_per_atom": 0, "magnetic_order": "none"}, "notes_on_the_results": {"notes": ["VASP then ran HSE06 on ten of the defect's structures and on the perfect cell, with the atoms held. Those are the states that were stable in r²SCAN or might become so, and the hybrid hasn't tested any other charge. The valence-band top is the perfect cell's highest level, moved by r²SCAN's step from its k-point to the true top, and the gap of 5.2 eV is HSE06's by our DFT code.", "As the Fermi level rises through the gap, the defect's charge goes from +2 to +1, then 0, then −1, then −3. (+2/+1) lies 1.84 eV above the valence-band top and 3.35 eV below the conduction-band bottom. (+1/0) lies 2.46 eV above the valence-band top and 2.73 eV below the conduction-band bottom. (0/−1) lies 2.86 eV above the valence-band top and 2.33 eV below the conduction-band bottom. (−1/−3) lies 3.81 eV above the valence-band top and 1.38 eV below the conduction-band bottom. It takes more than one electron at once (negative U), and there the charge −2 lies 0.35 eV higher.", "Counting from the valence-band top, the study from r²SCAN's energies, in the same gap, has (+3/+2) at 0.04 eV; (+2/+1) at 1.76 eV; (+1/0) at 2.43 eV; (0/−1) at 2.91 eV; (−1/−2) unsettled at 3.32 eV; (−2/−3) at 3.99 eV. That study's energy at a charge of −2 isn't plain r²SCAN's, whose self-interaction tends to spread a carrier. The trapped hole's energy is taken from its orbital, as calculated in the same structure without that carrier.", "At a charge of −3, one Zn atom nearby moves 2.0 Å towards the site, and then has 5 O at 1.96 to 2.39 Å, and two O have formed a bond of 1.49 Å. At a charge of −1, one O atom nearby moves 1.9 Å, into the empty site, and then has 2 O at 1.45 to 1.51 Å, while 2 other O atoms move 1.0 Å. At a charge of 0, with one unpaired electron and 63% of the atoms' spin on one O, one O atom nearby moves 1.6 Å, into the empty site, and then has 2 O at 1.40 to 1.45 Å, while one other O atom moves 0.9 Å. At a charge of +1, one O atom nearby moves 1.8 Å, into the empty site, and then has 1 O at 1.36 Å, while one other O atom moves 1.6 Å, and 4 atoms have between them formed 2 O–O bonds of 1.36 Å. At a charge of +2, with one unpaired electron and 87% of the atoms' spin on two O, one O atom nearby moves 1.8 Å, into the empty site, and then has 1 O at 1.31 Å, while one other O atom moves 1.5 Å towards the site, and 4 atoms have between them formed 2 O–O bonds of 1.30 Å.", "At a charge of +1, HSE06 leaves a force of 1.4 eV/Å, net of any in the perfect cell, on an atom, so that state might gain up to some tenths of an eV by relaxing. With self-interaction taken out, the study in r²SCAN traps a hole 3.99 eV from the valence-band top, at a charge of −2. Methods can differ by half an eV or more on such a carrier, even on one structure.", "At a charge of +3 and −1 at least one starting structure didn't settle, or rearranged the whole cell, and is left out. It didn't settle on every site, so a lower one may have been missed. At a charge of −3 or above, the vacancy's holes can bond the anions around it in many ways. So further starting structures brought those anions together, or moved one towards the empty site. The most promising new structures, if any, were also relaxed in r²SCAN, and count where it finds them clearly lower. A still lower one isn't ruled out.", "HSE06 often makes so wide a gap too narrow, by a few tenths of an eV or, in the widest, by over 2 eV, so levels may lie further from one edge or both than is given, and one just inside the true gap may be missed."]}, "run_times": {"this_property": ["Our DFT code, r²SCAN single point (52 atoms, 16 k-points): 13 s on 16 vCPUs (AMD EPYC).", "Our DFT code, HSE06 single point (52 atoms, 8 k-points): 4.2 min on 32 vCPUs (AMD EPYC).", "Our DFT code, r²SCAN single point with band energies (52 atoms, 24 k-points, bands at 4 k-points): 19 s on 16 vCPUs (AMD EPYC).", "Our DFT code, r²SCAN DFPT Γ-point phonons, permittivity and Born charges with their ground state (52 atoms, 16 k-points, further k-points of its own for the field's response): 4.8 min on 16 vCPUs (AMD EPYC).", "pydefect, finite-size charge corrections, 94 runs: 1 to 6 s each on 4 vCPUs, summing to 3.6 min.", "Its runs, timed or not, include those on the perfect crystal, and the semilocal search for the defect's structures."]}}